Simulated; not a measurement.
{"fragment": "N2", "formula": "N2", "face": "Ir(100)", "about": "Part of a network of reactions for the thermal atomic layer deposition of Ir on itself. The slab was cut from the crystal at rev-vdW-DF2's lattice (a = 3.859 Å), and is 7.7 Å thick, with its lowest 60% of atoms held. In rev-vdW-DF2 its surface energy is 22% above that of the lowest face that was tried, (111). In rev-vdW-DF2's tests of this slab with Cl, CO and an adatom, a finer k-mesh than the energies' moved an energy of adsorption by up to 0.009 eV (0.5%), a wider cell (where the site was the same) by 0.02 eV (0.9%), and more held layers by 0.06 eV (3.3%), where the percentages are of those energies' mean size. This face is as it was cut. A real clean Ir(100) takes on a denser, nearly hexagonal top layer, which many adsorbates undo, and which wasn't calculated.", "method": "Plane-wave PAW DFT. rev-vdW-DF2 made the structures and vibrations, from starts that learned potentials proposed, and r²SCAN+rVV10, optB88-vdW and RPBE are single points on those structures. optB88-vdW is close kin to rev-vdW-DF2, so their agreement shows little, and RPBE has no dispersion, so it binds large fragments too weakly. A star marks what is adsorbed. Each fragment is alone in its cell on a clean face, where a film that grows is crowded and rough. Energies are electronic, with no zero-point energy unless they say so. The slab is Ir80, with its lowest 48 atoms held, in a cell of 1.19 nm² by 25 Å, with a dipole correction. Its k-mesh is 2×2 shifted for structures and 3×3 shifted for energies, which are extrapolated from a Gaussian smearing of 0.2 eV. Each energy had a search for lower electronic states. rev-vdW-DF2's also tested for a magnet, and the other methods have spin only where it found one. Free molecules and solids were relaxed in rev-vdW-DF2 too, in cells and meshes of their own, and each method has one cutoff for them and the slab. Atoms count as bonded within 1.22 times the sum of their covalent radii plus 0.1 Å, and hollows of different stacking aren't told apart. Wavenumbers are with the slab held still, so by the reduced mass the stretch of a bond to one of its atoms is too low, by up to about half where that atom is much the lighter.", "search": "The learned potential PET-MAD relaxed 40 starts, which were made by docking it at random sites. It then tried 16 changes to the lowest. Another learned potential relaxed 48 more starts. DFT relaxed 5 of the proposed structures.", "known_errors": ["Against 9 binding energies of H, O and small molecules on Ru, Rh and Ir, derived from measurements, the mean absolute error was 0.33 eV (29% of the mean size) in rev-vdW-DF2, 0.49 (43%) in r²SCAN+rVV10, 0.33 (29%) in optB88-vdW and 0.29 (25%) in RPBE. In rev-vdW-DF2, all of them were too strong. RPBE's error is mostly that of NH₃ and two alkanes, which it binds too weakly or not at all. In rev-vdW-DF2, 7 differences between them of over 0.2 eV (0.61 on average) were 25% off, and 100% had the right sign. So rev-vdW-DF2 missed our pass mark (0.2 eV and 25%, with differences under 50% off and 85% right in sign). Trends between faces are barely tested. No measured case had a halogen, a precursor or a large ligand, or was on Mo or a compound.", "A random 75 early fragments were searched again, about three times as hard and from another seed. In rev-vdW-DF2 that found a state over 0.1 eV lower (3% of a mean formation energy) in 6 of them, by at most 0.8 eV. The larger ones among them had had about 50 to 65 starts on PET-MAD, where later ones have 112."], "adsorption_energy_eV": {"reaction": "N2(g) → N2*", "rev-vdW-DF2": -0.7, "r²SCAN+rVV10": -0.82, "optB88-vdW": -0.68, "RPBE": -0.28, "range": "0.54 eV, 87% of their mean size (0.14 eV without RPBE)", "signs": "agree"}, "formation_energy_eV": {"reaction": "2 NH3(g) → N2* + 3 H2(g)", "rev-vdW-DF2": 0.99, "r²SCAN+rVV10": 1.17, "optB88-vdW": 0.87, "RPBE": 1.33, "range": "0.46 eV, 42% of their mean size (0.30 eV without RPBE)", "signs": "agree"}, "desorption": {"about": "Whole, by detailed balance with an ideal gas, assuming that every collision sticks with no barrier, on 15 sites a nm². It may react sooner. The adsorbate's atoms vibrate harmonically on a rigid slab, with imaginary modes and those under 50 cm⁻¹ raised to that, which understates the entropy of what is loosely bound.", "°C": [200, 300, 400], "rev-vdW-DF2_zero_point_change_on_adsorbing_eV": 0.06, "free_energy_of_adsorption_at_10_Pa_eV": {"rev-vdW-DF2": [0.4, 0.62, 0.83], "r²SCAN+rVV10": [0.28, 0.5, 0.71], "optB88-vdW": [0.41, 0.63, 0.85], "RPBE": [0.82, 1.03, 1.25]}, "log10_rate_constant_per_s": {"rev-vdW-DF2": [8.4, 9.6, 10.4], "r²SCAN+rVV10": [7.2, 8.5, 9.5], "optB88-vdW": [8.6, 9.7, 10.5], "RPBE": [12.9, 13.2, 13.5], "range": [5.7, 4.7, 4.0], "range_without_RPBE": [1.4, 1.2, 1.0]}}, "in_rev-vdW-DF2": {"bonded": "N to 1 Ir", "bonds_to_the_slab_Å": {"N1–Ir(s)": [1.94]}, "own_bonds_Å": {"N1–N2": 1.12}, "bader_charge_e": -0.17, "bader_charges_e": {"N1": -0.26, "N2": 0.09}, "work_function_eV": {"clean": 5.81, "with_it": 5.77}, "d_band_centre_of_the_bonded_atoms_when_clean_eV": -2.02, "largest_move_of_a_slab_atom_Å": 0.15, "wavenumbers_cm-1": "59 60 324 324 375 2150", "poses_and_their_eV_above_it_on_the_structures_mesh": [["N to 1 Ir", 0.0], ["N to 2 Ir (×2)", 0.28], ["N to 1 Ir (×2)", 0.52], ["no bond to the slab", 0.62]], "structure_Å": "N1 0.00 0.00 2.08; N2 0.00 0.00 3.20; Ir(s) 0.00 0.00 0.15"}, "run_times": ["a search for a fragment's poses with the learned potential PET-MAD (82 atoms): 110 s on 16 vCPUs (AMD EPYC).", "relaxations with a learned potential, and not DFT (82 atoms): 5 s on one shared H100.", "rev-vdW-DF2 relaxation of a slab, 6 runs (80 to 82 atoms): 58 to 236 s each on 16 vCPUs (AMD EPYC, Intel Xeon).", "rev-vdW-DF2 single point on a slab, with a search for lower electronic states, 3 runs (80 to 82 atoms): 29 to 1,251 s each on 16 vCPUs (AMD EPYC, Intel Xeon).", "r²SCAN+rVV10 single point on a slab, with a search for lower electronic states, 2 runs (80 to 82 atoms): 193 to 322 s each on 16 vCPUs (AMD EPYC).", "optB88-vdW single point on a slab, with a search for lower electronic states, 2 runs (80 to 82 atoms): 49 to 233 s each on 16 vCPUs (AMD EPYC, Intel Xeon).", "RPBE single point on a slab, with a search for lower electronic states, 2 runs (80 to 82 atoms): 56 to 71 s each on 16 vCPUs (AMD EPYC).", "rev-vdW-DF2 force constants of an adsorbate by finite differences in the DFT code (82 atoms): 261 s on 16 vCPUs (AMD EPYC)."]}